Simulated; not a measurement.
{"formula": "MgCdZn2Se4", "space_group": "I-42m", "property": "point defect", "of": {"defect": "Li on Mg's site"}, "method": {"name": "DD-RSH-CAM supercell at one k-point, with the atoms held where r²SCAN+rVV10 left them after a search in PBEsol, and corrected for its size", "program": "VASP 6.6.1, with our DFT code for the band gap and the permittivities, and pydefect 0.10.1 for the correction", "known_error": "Four deep acceptors' levels were 0.4 to 1.2 eV deeper than measured."}, "notes": ["Charges from +1 to −1 were calculated, in a supercell of 48 atoms whose images lie 10.9 Å apart. There, at one mean-value k-point, away from Γ, VASP relaxed nine defect structures with PBEsol, and then, with r²SCAN+rVV10, the best at each charge that the defect held. A relaxation stops, often at its first step in the second functional, once it is predicted to gain under 4 meV more in the first or 8 meV in the second, and that gain is counted. One that runs out of steps may have up to 50 meV left. The size correction (after Kumagai and Oba) uses a static permittivity of 8.7 to 8.8 by axis.", "VASP then ran DD-RSH-CAM on four of the defect's structures and on the perfect cell, with the atoms held. Those are the states that were stable in r²SCAN or might become so, and the hybrid hasn't tested any other charge. The valence-band top is the perfect cell's highest level, moved by r²SCAN's step from its k-point to the true top, and the gap of 3.1 eV is DD-RSH-CAM's by our DFT code. DD-RSH-CAM's share of exact exchange falls from 100% at short range to 17% at long range, which is the inverse of the crystal's electronic permittivity, and is half way between at 0.4 Å.", "This Li has no valence electron left to give once the defect's charge is −1, so at +1 the further holes are on the host's atoms. Only the nearest neighbours are listed, so longer bonds may be left out.", "The remaining notes are on the crystal's structure and ground state.", "The gap in r²SCAN+rVV10 is typically 20 to 30% too narrow, by our tests."], "caution": "Some of these results are doubtful; see the notes after them.", "values": {"host_band_gap_eV": 3.09, "stable_charges": [1, -1], "further_charges_may_be_stable": true, "transition_levels": [{"charges": "+1/-1", "above_valence_band_eV": 0.63, "below_conduction_band_eV": 2.45}]}, "structure": {"cell": {"a": 5.795, "c": 11.774}, "sites": [["Mg", "2a", 0, 0, 0], ["Cd", "2b", 0, 0, 0.5], ["Zn", "4d", 0, 0.5, 0.25], ["Se", "8i", 0.2438, 0.2438, 0.1343]], "relaxed_in": "r²SCAN+rVV10", "starting_structure": "a calculated one from the Alexandria database"}, "ground_state": {"method": "r²SCAN+rVV10", "program": "our DFT code", "energy_above_hull_meV_per_atom": 22, "magnetic_order": "none"}, "notes_on_the_results": {"notes": ["As the Fermi level rises through the gap, the defect's charge goes from +1 to −1. (+1/−1) lies 0.63 eV above the valence-band top and 2.45 eV below the conduction-band bottom. It takes more than one electron at once (negative U), and there the charge 0 lies 0.16 eV higher.", "Counting from the valence-band top, the study from r²SCAN+rVV10's energies, in HSE06's gap of 2.4 eV, has (0/−1) at 0.40 eV. That puts (0/−1) 2.03 eV below HSE06's conduction-band bottom. That study's energy at a charge of 0 isn't plain r²SCAN's, whose self-interaction tends to spread a carrier. The trapped hole's energy is taken from its orbital, as calculated in the same structure without that carrier.", "At a charge of −1, it has 4 Se at 2.47 Å, where Mg had 4 Se at 2.55 Å. At a charge of +1, it has 4 Se at 2.38 to 2.55 Å, where Mg had 4 Se at 2.55 Å, and lies 0.4 Å off the site, and 2 Se atoms have moved 0.8 Å off their sites, and two Se have formed a bond of 2.45 Å.", "With self-interaction taken out, the study in r²SCAN traps a hole 0.40 eV from the valence-band top, at a charge of 0. Methods can differ by half an eV or more on such a carrier, even on one structure.", "No starting structure put a second hole into the first one's distortion, so a state with two may lie lower than any here, which would deepen its level or add one."]}, "run_times": {"this_property": ["Our DFT code, r²SCAN DFPT permittivity and Born charges with their ground state (8 atoms, 75 k-points, further k-points of its own for the field's response): 64 s on 4 vCPUs (AMD EPYC).", "Our DFT code, RPA@r²SCAN dielectric matrix at one q-point with its ground state (8 atoms, 4 k-points, 825 empty bands, 150 eV screening cutoff): 9 s on 16 vCPUs (AMD EPYC).", "Our DFT code, DD-RSH-CAM single point (8 atoms, 75 k-points): 37 s on 16 vCPUs (AMD EPYC).", "Our DFT code, DD-RSH-CAM's screened stand-in single point with band energies (8 atoms, 75 k-points, bands at 1 k-point): 46 s on 16 vCPUs (AMD EPYC).", "Our DFT code, r²SCAN single point, 2 runs (8 atoms): 9 s (75 k-points) and 13 s (200 k-points) on 4 vCPUs (AMD EPYC).", "Our DFT code, r²SCAN single point with band energies, 2 runs (8 atoms, 75 k-points): 9 s (bands at 3 k-points) and 21 s (bands at 49 k-points) on 4 vCPUs (AMD EPYC).", "Our DFT code, HSE06 single point with band energies (8 atoms, 75 k-points, bands at 1 k-point): 51 s on 16 vCPUs (AMD EPYC).", "Our DFT code, r²SCAN single point with band energies (8 atoms, 5×5×5 k-mesh, bands at 4 k-points): 11 s on 4 vCPUs (AMD EPYC).", "Our DFT code, r²SCAN DFPT Γ-point phonons, permittivity and Born charges with their ground state (8 atoms, 75 k-points, 6×6×6 k-mesh for the density and further k-points of its own for the field's response): 40 s on 16 vCPUs (AMD EPYC).", "pydefect, finite-size charge corrections, 16 runs: 2 to 4 s each on 4 vCPUs (AMD EPYC), summing to 47 s.", "Its runs, timed or not, include those on the perfect crystal, and the semilocal search for the defect's structures."]}}